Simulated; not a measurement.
{"what": "Modifying a surface, as before an etch: added F, on bare Nb(110)", "coverage": "12 F atoms in the cell, which is 13.0 per nm², or 1 for each (1×1) cell of the unreconstructed face", "series": "The coverage changes, through 1, 3, 4, 6, 9, 12, 18 and 24 in the cell.", "method": "Plane-wave PAW DFT in our DFT code, with a smooth cutoff centred on 570 eV, a shifted 3×4 mesh, a dipole correction, and Gaussian smearing of 0.2 eV, extrapolated to zero. Slabs and gases were relaxed in r²SCAN+rVV10. RPBE and rev-vdW-DF2 are single points on the r²SCAN+rVV10 structures and lattice, and of those only rev-vdW-DF2 has dispersion. The cell keeps the untreated lattice, so a modified layer can be strained. Energies have no zero-point, thermal or spin–orbit terms, and none is a barrier. Each slab's energy had a search for lower electronic states, spin-polarised ones included. Each gas is the lowest of a few shapes, in each functional's own lowest spin, which needn't be the measured ground state.", "starting_surface": "Nb₆₀, over 92.1 Å². The slab was cut from the bulk crystal, with 5 atomic layers. The lowest 2 are held at the bulk's places.", "search": "Basin hopping with short anneals, on the learned potentials PET-MAD-XS and PET-MAD-S (1.6), which have no spin, tried 24,176 structures, with the added atoms on the surface, in its bonds and beneath it. The lowest structures at a lower coverage (repeated at other sites), at a neighbouring coverage (after a further search) and with other added elements were also tried here, first on a learned potential. The surface's own atoms could move, but none was added or lost. A structure didn't count if a molecule had come off, if two like added atoms had bonded, if one lay among the held atoms, or if it stood over 6 Å above the starting top. DFT calculated 16 of them and relaxed 2, with PET-MAD-S choosing the optimiser's steps. DFT ranked them without spin, apart from the few that had a search for lower states. The lowest in this cell needn't be the real surface's form, nor one that it can reach.", "known_errors": "This kind's check against measurements passed for structures, and missed for energies and levels. In r²SCAN+rVV10, 25 bond lengths of adatoms on metals, Si and Ge were off by a mean 1.3% (0.03 Å), and the commonest site was right in all 30 layers, though for I on Ni(100) the lowest structure was a rebuilt one, and not the measured overlayer. It overbound H, O, Cl and I on metals by a mean 12% of the bond to the free atom (0.41 eV in 14 cases, against a mark of 8%), and by 28% in the four with a halogen. On those 14, rev-vdW-DF2 erred by 12% and RPBE by 5%. They take the lowest calculated coverage, which can be below the measured one. In r²SCAN+rVV10, eight changes of a work function, ionisation energy or electron affinity were off by a mean 38% (0.51 eV, against a mark of 25%), and 11 of 12 measured signs were right. The largest error was 87% (2.6 eV), for O on diamond, where the search found a rebuilt layer that the real surface needn't have. Against nine measured enthalpies of reactions among main-group gases, the bare electronic energies were off by a mean 2% (0.16 eV) in r²SCAN+rVV10, 8% in RPBE, 5% in rev-vdW-DF2 and 2% in HSE06. Against four of tungsten's fluorides, which also lack spin–orbit coupling, r²SCAN+rVV10 overbound by a mean 7% (0.9 eV). Removal energies haven't been checked against measurements, and aren't etch rates. They can jump by several eV between coverages, with how well the hole heals. Of about 1,600 whose remaining atoms another calculation also reached, a fifth were over 10% lower with the rest in its lowest known form. RPBE's removal energies can be far below the others'. In one test each on Si, TiN and HfO₂, relaxing the slabs in RPBE at its own volume raised them by 1, 5 and 19% (up to 0.65 eV), which closed under a fifth of that difference. A second search, twice as hard and from another seed, ended over 0.05 eV a cell above or below the first in 3 of 78 plain overlayers, and in 33 of 76 rebuilt layers. Those 33 differed by a median 3% of the mean reaction energy (0.04 eV), and four by over 10%. On the same structures and one k-point, VASP differed from our DFT code by a mean 0.7% in both 173 reaction energies (0.01 eV) and 100 removal energies (0.03 eV).", "lowest_structure_in_r²SCAN+rVV10": "The added atoms lie on the surface, and break none of its back bonds.", "reaction_energies_eV (negative is downhill)": [{"reaction": "1/2 F₂(g) → F(surface)", "mean_from_the_starting_surface": {"r²SCAN+rVV10": -5.14, "RPBE": -4.35, "rev-vdW-DF2": -4.75}, "methods_on_its_sign": "they agree", "mean_from_9_to_12_in_the_cell": {"r²SCAN+rVV10": -5.14, "RPBE": -4.31, "rev-vdW-DF2": -4.74}}, {"reaction": "F(g) → F(surface)", "mean_from_the_starting_surface": {"r²SCAN+rVV10": -6.0, "RPBE": -5.33, "rev-vdW-DF2": -5.93}, "methods_on_its_sign": "they agree"}, {"reaction": "HF(g) → F(surface) + 1/2 H₂(g)", "mean_from_the_starting_surface": {"r²SCAN+rVV10": -2.33, "RPBE": -1.65, "rev-vdW-DF2": -2.04}, "methods_on_its_sign": "they agree"}], "taking_off_an_atom": {"about": "The energy to take one atom of the surface into the gas, alone or with ligands from within 5 Å. PET-MAD-S ranked up to 12 unlike atoms that have enough within that reach, mostly with only their own and the nearest others, and DFT relaxed what the easiest of those left behind. That had no further search, so each value is an upper bound on its reaction's energy in this cell. A lone atom was taken from a modified site. Bonds and moves are net changes, since a like atom can drop into the hole. Only these products were tried.", "from_this_surface": [{"leaves_as": "Nb(g)", "its_unpaired_electrons_in_r²SCAN+rVV10": 5, "energy_eV": {"r²SCAN+rVV10": 8.9, "RPBE": 7.95, "rev-vdW-DF2": 9.24}, "methods_on_the_sign": "they agree", "bonds_cut": {"Nb–Nb": 6, "Nb–F": 3}, "atoms_tried": 1, "largest_move_of_the_rest_Å": 0.36}, {"leaves_as": "NbF₃(g)", "its_unpaired_electrons_in_r²SCAN+rVV10": 2, "energy_eV": {"r²SCAN+rVV10": 8.15, "RPBE": 5.65, "rev-vdW-DF2": 7.46}, "methods_on_the_sign": "they agree", "bonds_cut": {"Nb–Nb": 6, "Nb–F": 6}, "its_ligands": "It had 3 of its 3 ligands already.", "atoms_tried": 1, "largest_move_of_the_rest_Å": 0.27, "with_the_rest_in_its_lowest_known_form": {"about": "Another calculation reached a lower structure of the remaining atoms, by taking Nb off the surface with added F (9 in the cell). Getting there from this one may take several hops, which weren't calculated.", "energy_eV": {"r²SCAN+rVV10": 7.91, "RPBE": 5.22, "rev-vdW-DF2": 7.18}}}, {"leaves_as": "NbF₅(g)", "its_unpaired_electrons_in_r²SCAN+rVV10": 0, "energy_eV": {"r²SCAN+rVV10": 8.7, "RPBE": 5.32, "rev-vdW-DF2": 7.4}, "methods_on_the_sign": "they agree", "bonds_cut": {"Nb–Nb": 6, "Nb–F": 12}, "its_ligands": "It had 3 of its 5 ligands, and took 2 from other atoms.", "atoms_tried": 1, "largest_move_of_the_rest_Å": 0.25}], "from_the_starting_surface": [{"leaves_as": "Nb(g)", "its_unpaired_electrons_in_r²SCAN+rVV10": 5, "energy_eV": {"r²SCAN+rVV10": 8.08, "RPBE": 7.62, "rev-vdW-DF2": 8.63}, "methods_on_the_sign": "they agree", "bonds_cut": {"Nb–Nb": 6}, "atoms_tried": 2, "largest_move_of_the_rest_Å": 0.13}]}, "the_modified_layer": {"about": "All in r²SCAN+rVV10, as means over each group. For the surface's own atoms, two numbers are the values before and after the modification. Bonds are judged by distance. A back bond joins two of the starting surface's atoms, other than H and terminal groups, and counts as broken once it's 25% longer or another atom has gone into it. ICOHP (more negative for a stronger covalent bond, and not a bond energy) and the bond order ICOBI come from our DFT code's own, still provisional projection, and compare only between bonds of the same elements. Bader's charges are left out where their basins are in doubt. Löwdin's depend on the projection, and show only trends.", "added_atoms": [{"atoms": "12 F, bonded to 3 Nb", "height_over_those_Å": 1.39, "Bader_charge_e": -0.75, "Löwdin_charge_e": -0.47, "F–Nb": {"length_Å": 2.226, "range_Å": [2.17, 2.26], "ICOHP_eV": -2.17, "ICOBI": 0.23}}], "lowest_and_highest_added_atom_over_the_starting_top_Å": [1.47, 1.47], "mean_distance_to_the_nearest_like_added_atom_Å": {"F": 2.85}, "the_surface's_atoms": [{"atoms": "12 Nb, bonded to 3 F of the added atoms", "rise_Å": 0.08, "Bader_charge_e": [-0.1, 0.65], "change_of_Löwdin_charge_e": 0.56, "back_bonds_an_atom": {"before": 6.0, "kept": 6.0}, "kept_back_bonds": {"to": "Nb", "length_Å": [2.827, 2.852], "ICOHP_eV": [-2.13, -1.8], "ICOBI": [0.602, 0.516]}}], "broken_back_bonds_in_the_cell": 0}, "levels_eV": {"work_function_before_and_after": {"r²SCAN+rVV10": [4.69, 5.04], "RPBE": [4.38, 4.74], "rev-vdW-DF2": [4.72, 5.13]}, "its_change": {"r²SCAN+rVV10": 0.35, "RPBE": 0.36, "rev-vdW-DF2": 0.41}}, "other_structures": {"others_that_r²SCAN+rVV10_relaxed_to_within_0.01_to_0.2_eV_a_cell": 0, "some_with_other_sites_or_bonds (which needn't be the next lowest)": [{"r²SCAN+rVV10_energy_above_this_one_eV_a_cell": 3.0, "added_atoms": "11 F bonded to 3 Nb; 1 F bonded to 6 Nb, with at least one of those over 0.6 Å above it. Broken bonds of the surface's own: 0."}]}, "structure": {"about": "Relaxed in r²SCAN+rVV10, in Cartesian Å, and without its 36 deepest atoms.", "cell": [[10.925, 0.0, 0.0], [-3.973, 8.427, 0.0], [0.0, 0.0, 29.0]], "added": ["F 3.75 3.64 12.69", "F 6.24 2.24 12.69", "F 3.26 0.83 12.69", "F 1.77 7.86 12.69", "F 6.73 5.05 12.69", "F 0.77 2.24 12.69", "F 8.72 0.83 12.69", "F -3.70 7.86 12.69", "F -1.21 6.45 12.69", "F -1.71 3.64 12.69", "F 1.27 5.05 12.69", "F 4.25 6.45 12.69"], "others": ["Nb 5.45 7.76 11.30", "Nb -1.00 2.14 11.30", "Nb 7.44 3.54 11.30", "Nb -2.99 6.35 11.30", "Nb 1.48 0.73 11.30", "Nb -0.50 4.95 11.30", "Nb -0.01 7.76 11.30", "Nb 4.46 2.14 11.30", "Nb 1.98 3.54 11.30", "Nb 2.48 6.35 11.30", "Nb 6.94 0.73 11.30", "Nb 4.96 4.95 11.30", "Nb 5.97 2.80 8.98", "Nb 6.47 5.60 8.98", "Nb -3.96 8.41 8.98", "Nb -1.98 4.20 8.98", "Nb -1.48 7.01 8.98", "Nb 2.99 1.39 8.98", "Nb 0.51 2.80 8.98", "Nb 1.00 5.60 8.98", "Nb 1.50 8.41 8.98", "Nb 3.49 4.20 8.98", "Nb 3.98 7.01 8.98", "Nb 8.45 1.39 8.98"]}, "run_times": ["r²SCAN+rVV10 relaxation of the starting surface in our DFT code, with other functionals' single points (60 atoms): 4,044 s on 16 vCPUs (Intel Xeon).", "r²SCAN+rVV10 relaxations of a gas in our DFT code, with other functionals' single points, 7 runs (1 to 6 atoms): 29 to 1,851 s each on 8 vCPUs (AMD EPYC, AMD EPYC 9755).", "relaxations with the treatment undone, on the learned potential PET-MAD-S (1.6): 35 s on 32 vCPUs (Intel Xeon 6975P-C).", "r²SCAN+rVV10 relaxations of the surfaces that products leave behind, in our DFT code, with other functionals' single points, 2 runs (59 to 71 atoms): 915 to 8,740 s each on 32 vCPUs (AMD EPYC, Intel Xeon).", "basin hopping on the learned potentials PET-MAD-XS and PET-MAD-S (1.6), 3 runs (72 atoms): 1,417 to 1,603 s each on 16 vCPUs (AMD EPYC).", "r²SCAN+rVV10 relaxations of a coverage's candidates in our DFT code, with other functionals' single points (72 atoms): 2,911 s on 32 vCPUs (AMD EPYC).", "relaxations with a learned potential, and not DFT, 5 runs (72 atoms): 1 to 4 s each on one shared H100."]}